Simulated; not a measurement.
{"formula": "C7H12Li2O11S", "space_group": "P-1", "property": "electric field gradients and quadrupole couplings", "method": {"name": "r²SCAN+rVV10", "program": "dft", "known_error": "In our tests on 74 crystals, 83 quadrupole couplings of various elements lay typically 10% from the measured ones, and within 25% four times in five, though small ones can be far off."}, "notes": ["The gradients are for atoms at rest. Vzz is the tensor's principal value of largest size. A coupling is the size of eQVzz/h, for the isotope's tabulated quadrupole moment Q (Stone, IAEA, INDC(NDS)-0833, 2021). A site's number counts its element's sites in the structure's order.", "Our tests had no ²H. Where water or a CH₃, NH₃ or NH₄ group turns, a measured coupling is an average, and can be far smaller.", "The remaining notes are on the crystal's structure and ground state.", "The gap in r²SCAN+rVV10 is typically 20 to 30% too narrow, by our tests."], "caution": "Some of these results are doubtful; see the notes after them.", "values": {"sites": {"Li1": {"Vzz_1e21_V_per_m2": -0.075, "asymmetry": 0.33, "Vzz_axis": "at 31° to its shortest bond (to O)", "isotope": "7Li", "quadrupole_coupling_size_MHz": 0.073, "highest_NQR_line_MHz": 0.037}, "Li2": {"Vzz_1e21_V_per_m2": -0.061, "asymmetry": 0.16, "Vzz_axis": "at 61° to its shortest bond (to O)", "isotope": "7Li", "quadrupole_coupling_size_MHz": 0.059, "highest_NQR_line_MHz": 0.029}, "H1": {"Vzz_1e21_V_per_m2": 3.67, "asymmetry": 0.12, "isotope": "2H", "quadrupole_coupling_size_MHz": 0.254, "highest_NQR_line_MHz": 0.198}, "H2": {"Vzz_1e21_V_per_m2": 2.25, "asymmetry": 0.24, "isotope": "2H", "quadrupole_coupling_size_MHz": 0.156, "highest_NQR_line_MHz": 0.126}, "H3": {"Vzz_1e21_V_per_m2": 3.88, "asymmetry": 0.12, "isotope": "2H", "quadrupole_coupling_size_MHz": 0.268, "highest_NQR_line_MHz": 0.21}, "H4": {"Vzz_1e21_V_per_m2": 3.12, "asymmetry": 0.14, "isotope": "2H", "quadrupole_coupling_size_MHz": 0.216, "highest_NQR_line_MHz": 0.17}, "H5": {"Vzz_1e21_V_per_m2": 2.92, "asymmetry": 0.07, "isotope": "2H", "quadrupole_coupling_size_MHz": 0.202, "highest_NQR_line_MHz": 0.155}, "H6": {"Vzz_1e21_V_per_m2": 3.41, "asymmetry": 0.14, "isotope": "2H", "quadrupole_coupling_size_MHz": 0.235, "highest_NQR_line_MHz": 0.185}, "H7": {"Vzz_1e21_V_per_m2": 3.67, "asymmetry": 0.11, "isotope": "2H", "quadrupole_coupling_size_MHz": 0.254, "highest_NQR_line_MHz": 0.197}, "H8": {"Vzz_1e21_V_per_m2": 3.52, "asymmetry": 0.13, "isotope": "2H", "quadrupole_coupling_size_MHz": 0.243, "highest_NQR_line_MHz": 0.191}, "H9": {"Vzz_1e21_V_per_m2": 2.41, "asymmetry": 0.22, "isotope": "2H", "quadrupole_coupling_size_MHz": 0.166, "highest_NQR_line_MHz": 0.134}, "H10": {"Vzz_1e21_V_per_m2": 3.59, "asymmetry": 0.12, "isotope": "2H", "quadrupole_coupling_size_MHz": 0.248, "highest_NQR_line_MHz": 0.194}, "H11": {"Vzz_1e21_V_per_m2": 2.84, "asymmetry": 0.07, "isotope": "2H", "quadrupole_coupling_size_MHz": 0.196, "highest_NQR_line_MHz": 0.151}, "H12": {"Vzz_1e21_V_per_m2": 3.34, "asymmetry": 0.13, "isotope": "2H", "quadrupole_coupling_size_MHz": 0.231, "highest_NQR_line_MHz": 0.18}, "C1": {"Vzz_1e21_V_per_m2": 3.7, "asymmetry": 0.37}, "C2": {"Vzz_1e21_V_per_m2": -2.92, "asymmetry": 0.04}, "C3": {"Vzz_1e21_V_per_m2": 1.34, "asymmetry": 0.6}, "C4": {"Vzz_1e21_V_per_m2": -1.54, "asymmetry": 0.66}, "C5": {"Vzz_1e21_V_per_m2": 2.53, "asymmetry": 0.06}, "C6": {"Vzz_1e21_V_per_m2": 2.49, "asymmetry": 0.23}, "C7": {"Vzz_1e21_V_per_m2": -3.08, "asymmetry": 0.24}, "O1": {"Vzz_1e21_V_per_m2": -12.7, "asymmetry": 0.67, "isotope": "17O", "quadrupole_coupling_size_MHz": 7.86, "highest_NQR_line_MHz": 2.2}, "O2": {"Vzz_1e21_V_per_m2": 14.0, "asymmetry": 0.63, "isotope": "17O", "quadrupole_coupling_size_MHz": 8.67, "highest_NQR_line_MHz": 2.44}, "O3": {"Vzz_1e21_V_per_m2": 12.6, "asymmetry": 0.15, "isotope": "17O", "quadrupole_coupling_size_MHz": 7.78, "highest_NQR_line_MHz": 2.32}, "O4": {"Vzz_1e21_V_per_m2": -13.1, "asymmetry": 0.81, "isotope": "17O", "quadrupole_coupling_size_MHz": 8.14, "highest_NQR_line_MHz": 2.22}, "O5": {"Vzz_1e21_V_per_m2": -10.3, "asymmetry": 0.96, "isotope": "17O", "quadrupole_coupling_size_MHz": 6.35, "highest_NQR_line_MHz": 1.69}, "O6": {"Vzz_1e21_V_per_m2": 12.5, "asymmetry": 0.19, "isotope": "17O", "quadrupole_coupling_size_MHz": 7.73, "highest_NQR_line_MHz": 2.3}, "O7": {"Vzz_1e21_V_per_m2": -14.0, "asymmetry": 0.81, "isotope": "17O", "quadrupole_coupling_size_MHz": 8.69, "highest_NQR_line_MHz": 2.37}, "O8": {"Vzz_1e21_V_per_m2": -13.3, "asymmetry": 0.83, "isotope": "17O", "quadrupole_coupling_size_MHz": 8.26, "highest_NQR_line_MHz": 2.24}, "O9": {"Vzz_1e21_V_per_m2": 12.1, "asymmetry": 0.13, "isotope": "17O", "quadrupole_coupling_size_MHz": 7.47, "highest_NQR_line_MHz": 2.23}, "O10": {"Vzz_1e21_V_per_m2": -12.8, "asymmetry": 0.85, "isotope": "17O", "quadrupole_coupling_size_MHz": 7.9, "highest_NQR_line_MHz": 2.14}, "O11": {"Vzz_1e21_V_per_m2": 14.8, "asymmetry": 0.8, "isotope": "17O", "quadrupole_coupling_size_MHz": 9.16, "highest_NQR_line_MHz": 2.5}, "S": {"Vzz_1e21_V_per_m2": -1.84, "asymmetry": 0.54, "isotope": "33S", "quadrupole_coupling_size_MHz": 3.09, "highest_NQR_line_MHz": 1.62}}}, "structure": {"cell": {"a": 7.455, "b": 7.765, "c": 11.476, "alpha": 100.93, "beta": 92.53, "gamma": 116.62}, "sites": [["Li", "2i", 0.0277, 0.4724, 0.1964], ["Li", "2i", 0.0408, 0.9047, 0.8504], ["H", "2i", 0.0873, 0.267, -0.0122], ["H", "2i", 0.1226, 0.4275, 0.6051], ["H", "2i", 0.2249, 0.6428, 0.9965], ["H", "2i", 0.2762, 0.3861, 0.0902], ["H", "2i", 0.2601, 0.0678, 0.7019], ["H", "2i", 0.3085, 0.5583, 0.8902], ["H", "2i", 0.3583, 0.0908, 1.0111], ["H", "2i", 0.407, 0.0066, 0.89], ["H", "2i", 0.36, 0.5626, 0.4131], ["H", "2i", 0.4328, 0.3262, 0.8874], ["H", "2i", 0.4945, 0.2568, 0.3888], ["H", "2i", 0.4829, 0.419, 0.7771], ["C", "2i", 0.0316, 0.2982, 0.4087], ["C", "2i", 0.1057, 0.8169, 0.4097], ["C", "2i", 0.1131, 0.8555, 0.5351], ["C", "2i", 0.248, 0.963, 0.3599], ["C", "2i", 0.2561, 0.0385, 0.6055], ["C", "2i", 0.3892, 0.1457, 0.4307], ["C", "2i", 0.3918, 0.1847, 0.5547], ["O", "2i", 0.0086, 0.2762, 0.2968], ["O", "2i", 0.0338, 0.3554, 0.6623], ["O", "2i", 0.0434, 0.8994, 0.1548], ["O", "2i", 0.1276, 0.3028, 0.0744], ["O", "2i", 0.1761, 0.4506, 0.4789], ["O", "2i", 0.2391, 0.7231, 0.1656], ["O", "2i", 0.219, 0.6178, 0.91], ["O", "2i", 0.3275, 0.0701, 0.9245], ["O", "2i", 0.4119, 0.0762, 0.1736], ["O", "2i", 0.4715, 0.4503, 0.8627], ["O", "2i", 0.4784, 0.6373, 0.3724], ["S", "2i", 0.2368, 0.9133, 0.2032]], "relaxed_in": "r²SCAN+rVV10", "starting_structure": "a measured one from the Crystallography Open Database"}, "ground_state": {"method": "r²SCAN+rVV10", "program": "dft", "energy_above_hull_meV_per_atom": 97, "magnetic_order": "none"}, "notes_on_the_results": {"notes": ["Where the asymmetry is near 1, Vzz's sign and axis say little.", "The remaining notes are on the crystal's structure and ground state.", "Its volume ends 6% smaller than in the measured structure from which it began. The calculation leaves out thermal and zero-point expansion."]}, "run_times": {"this_property": ["r²SCAN+rVV10 single point with electric field gradients (66 atoms, 75 k-points): 32 s on 16 vCPUs (AMD EPYC)."]}}